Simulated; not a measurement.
{"defect": "a vacancy of O", "passivant": "H and F", "place": "1.1 Å into the amorphous Al₂O₃ from interface 1, β-Ga₂O₃(-201) under amorphous Al₂O₃", "stack": "amorphous Al₂O₃ on β-Ga₂O₃(-201)", "series": ["the passivants of one O vacancy (at O253, a vacancy of O) in a stack of amorphous Al₂O₃ on β-Ga₂O₃(-201), by the passivant"], "model": "The clean cell has 270 atoms and is 10.6 × 10.6 Å in the plane. It repeats 14 Å of β-Ga₂O₃ and 11 Å of amorphous Al₂O₃, with no vacuum. The periodic stack has 14 Å of β-Ga₂O₃(-201), at its own lattice, and 11 Å of amorphous Al₂O₃, with two abrupt interfaces and no hydrogen. The glass was melted and quenched between the crystal's faces, with springs to keep the crystal whole, on the learned potential NEP89, and then annealed on the learned potential PET-MAD, while a restraint kept the layers from polarising along the normal. This one was chosen from 8 that r²SCAN relaxed, by their energies, gaps, built-in fields and odd coordinations. r²SCAN aged it by keeping whichever of 350 local disturbances lowered it, and relaxed its atoms and its period. It keeps a mean in-plane tension of 4 GPa, the interfaces' own included. It is one model of many possible local structures. The Al₂O₃ has partly ordered, following the crystal, with its O in five planes, so it is no true glass, though its band edges are taken as the glass's.", "method": "Plane-wave PAW DFT in our DFT code, with waves that fade out about a cutoff of 510 eV and end at 561, the one k-point (¼, ¼, ¼) and 0.01 eV of Gaussian smearing. The meta-GGA r²SCAN and the screened hybrid HSE06 each relaxed all the atoms, at a fixed lattice. The learned potential PET-MAD, which knows no charge, relaxed 52 starts of the bare defect and 109 with the passivant, and proposed their forms. Rough neutral single points, and then the relaxed states' orbitals, suggested which charges could be stable with the Fermi level between about 0.0 and 5.8 eV on HSE06's scale below. No charge past ±4 was tried, nor past ±2 in a cell that differs from the clean one only by an O atom or an added H. r²SCAN relaxed the likeliest forms, and any that were built by rule, with the charge +2, +1 or 0 when bare and +2 or 0 with the passivant. In each charge that the bare defect or the passivated one held, it also relaxed any new form among the lowest two that another learned potential found from those forms and 32 or more distortions. For the bare and the passivated defect that search had two rounds, whose starts and forms are counted together, repeats included. The second had more and other distortions, and handed up to twice as many forms to r²SCAN. HSE06 relaxed the lowest of them, and further starts. Each charge's lowest state was then solved again with a free spin and a search for lower electronic states. A charge counts only if it stays at the defect, and its periodic images are removed by this study's own solution of Komsa and Pasquarello's model for layered dielectrics. The single points are only of the charges that HSE06 holds. So small a cell can't show a shallow level. A layer's band edges are calculated apart, in the same functional on a k-mesh, and lined up by the potential at its inner atoms. They are the bulk material's, and lack a thin layer's confinement, though a monolayer's are those of the lone sheet. A crystal's have r²SCAN's shift from spin–orbit coupling, which nothing else has, and a glass's lie in the tails of its bands. No energy has vibrations or temperature.", "known_errors": "Against 10 measured activation energies of H₂'s reaction with dangling bonds and of the H's loss, with zero-point terms, HSE06 was 0.35 eV off on average (16% of their size). That missed our marks, but beat predicting no change between like cases. The others' mean misses were: HISS 0.36 eV (17%), r²SCAN 0.39 eV (18%). At the Si and Ge of a channel, its barriers counted from H₂ in the gas were on average 0.33 eV too low (21%), and its energies to free an H atom 0.48 eV too high (18%). Some of the measured barriers count from H₂ dissolved in the oxide, which could move that first error by 0.1 eV (6%) either way. Those are all in Si, SiGe, SiC or SiO₂, and no other material's, passivant's or step's energy was checked. r²SCAN's anharmonic X–H stretches were on average 2.6% from 12 measured ones, some of them on free surfaces. That failed our check, as it did no better between like cases than predicting no change. Against 10 measured levels of dangling bonds at Si and SiC under SiO₂, HSE06 was 0.58 eV off on average (28% of the gap). That failed our check, as it did no better between like cases than predicting no change. On Si its +1/0 levels were on average 0.31 eV too low (28%), and its 0/−1 levels 0.13 eV too high (12%). On SiC those of a C adatom over a second-layer C, which may not be the measured centre, were 2.01 eV too high (62%). Against 46 measured levels of main-group defects in bulk crystals, placed in the middle of such stacks' channels, HSE06 gave a value for 43, and was 0.13 eV off on average (7% of the gap). That missed our marks, but beat predicting no change between like cases. Against 24 measured levels of transition metals placed likewise, HSE06 was 0.18 eV off on average (13% of the gap). That passed our check. Against 9 measured levels in insulators, which are less surely assigned, HSE06 gave a value for 7, and was 0.54 eV off on average (8% of the insulator's calculated gap), mostly too low. That missed our marks, but beat predicting no change between like cases. Against 36 measured valence offsets at insulators, HSE06 was 0.73 eV off on average (36% of their size), mostly too low. That missed our marks, but beat predicting no change between like cases. HSE06's isotropic hyperfine couplings were a median of 22% from 9 measured ones. That missed our marks, but beat predicting no change between like cases. This stack's HSE06 barrier for holes from β-Ga₂O₃ into amorphous Al₂O₃, as a mean over its interfaces, is 0.77 eV (14% of the latter layer's calculated gap) under the median of 3 laboratories' measurements, which span 0.8 eV. A 4×4 k-mesh moved r²SCAN's formation energies of seven defects by up to 0.03 eV (about 1%) in a stack on Si that is 12 Å wide, and a Si vacancy's by 0.18 eV (about 5%) in one of 11 Å. The search for forms had one round unless the method says two, and it can miss a lower one, above all in a glass. After one round, a harder search put some charge over 0.1 eV lower in r²SCAN in 18 of 70 random defects, by 0.55 eV on average (19% of those formation energies) and up to 1.3. After two, a third round did so in 8 of 50 others, by 0.47 eV on average (23% of those formation energies) and up to 1.0. A state with fewer than two unpaired electrons had our DFT code's light search for lower electronic states, and its standard one lowered none of 180 such states. In 139 defects, VASP's r²SCAN levels on the same structures differed by 0.02 eV on average (0.8% of the first layer's HSE06 gap). In 73 cases drawn at random, a wider search from another seed found a passivated form over 0.1 eV lower in r²SCAN for 21, by up to 3.44 eV (74% of its binding energy). In 69 cases, VASP's r²SCAN binding energy on the same structures differed by 0.03 eV on average (0.5%).", "notes": ["In HSE06 the valence band of amorphous Al₂O₃ reaches into the gap of β-Ga₂O₃, to 0.68 eV, so a level or a Fermi level under that lies in that band.", "Bare: No vacancy was annealed. An ionic glass can close up around an ionised one, so charge +2 may reach lower forms, which would raise its levels. In two bulk cells of amorphous IGZO, anneals gained 0.5 to 0.9 eV, though much of that may have been the glass's own ageing.", "Bare: The defect may have further levels in its own layer's wider gap, since a charge whose orbital lies in the bands of β-Ga₂O₃ can't be kept on it here.", "With the passivant: Other charges were tried only in r²SCAN, which gave none that HSE06 took up. This cell can't show a shallow level.", "With the passivant: The defect may have further levels in its own layer's wider gap, since a charge whose orbital lies in the bands of β-Ga₂O₃ can't be kept on it here.", "With the passivant: In charge +2 it lies 2.4 Å into the amorphous Al₂O₃ from interface 1, β-Ga₂O₃(-201) under amorphous Al₂O₃."], "conventions": "Edges, levels and orbitals count from each functional's own valence edge of β-Ga₂O₃, where that layer comes nearest to the bare defect. A built-in field makes that edge vary with depth, which moves any energy that changes the charge. A binding energy is what it takes to remove the passivant, and a reaction energy is negative where passivation gives energy off. An energy at an edge or at mid-gap has the Fermi level there in β-Ga₂O₃, and each defect in its lowest held charge. Atoms keep their numbers in the clean stack, added ones follow those, and z runs across the layers. Each near atom is at its periodic image nearest the defect, so a bond may cross the cell's edge. An IAO charge is an atom's charge in our DFT code's intrinsic atomic orbitals.", "band_edges_eV": {"HSE06": {"β-Ga₂O₃": {"valence": 0.0, "conduction": 4.19}, "amorphous Al₂O₃": {"valence": 0.68, "conduction": 6.12}}, "HISS": {"β-Ga₂O₃": {"valence": 0.0, "conduction": 5.35}, "amorphous Al₂O₃": {"valence": 0.74, "conduction": 7.25}}, "TASK": {"β-Ga₂O₃": {"valence": 0.0, "conduction": 4.22}, "amorphous Al₂O₃": {"valence": 0.73, "conduction": 6.85}}, "r²SCAN": {"β-Ga₂O₃": {"valence": 0.0, "conduction": 3.02}, "amorphous Al₂O₃": {"valence": 0.67, "conduction": 5.04}}, "G₀W₀ from HSE06, in the bulk crystal, on HSE06's scale, with no like correction to the defect's levels": {"known_error": "G₀W₀'s edges aren't shown to be better than the hybrids'. It has no vertex terms or vibrations, its gap of Si is 1.41 eV, or 26% over the 1.12 measured at room temperature, and a start from r²SCAN made seven crystals' gaps 6 to 15% narrower.", "β-Ga₂O₃": {"valence": -1.09, "conduction": 4.38}}}, "binding_energy_eV": {"against a free H atom and a free F atom": {"with both in charge +2": {"HSE06": 9.19, "HISS": 9.42, "r²SCAN": 9.54}, "at the valence edge": {"HSE06": 9.19, "HISS": 9.42, "r²SCAN": 9.54}, "at mid-gap": {"HSE06": 9.19, "HISS": 9.42, "r²SCAN": 9.54}, "at the conduction edge": {"HSE06": 7.93, "HISS": 7.36, "r²SCAN": 8.89}}}, "reaction_energy_at_mid-gap_eV": {"exchanging atoms with H₂ molecules and F₂ molecules": {"HSE06": -6.14, "HISS": -6.51, "r²SCAN": -6.35}, "from HF": {"HSE06": -3.24, "HISS": -3.47, "r²SCAN": -3.53}}, "effect on the gap of β-Ga₂O₃": {"bare, it has a deep level in the gap; with the passivant, it has the charge +2 across the gap, as a fixed charge or an ionised donor": ["HSE06", "HISS", "r²SCAN"]}, "lowest_held_charges_as_the_Fermi_level_rises_through_that_gap": {"bare": {"HSE06": ["+2", "0"], "HISS": ["+2", "0"], "TASK": ["+2", "0"], "r²SCAN": ["+2", "0"]}, "passivated": {"HSE06": ["+2"], "HISS": ["+2"], "r²SCAN": ["+2"]}}, "charge_transition_levels_eV": {"bare": {"+2/+1, which are never the lowest together in HSE06": {"HSE06": 3.82, "HISS": 4.53, "TASK": 3.33, "r²SCAN": 2.87}, "+2/0": {"HSE06": 3.57, "HISS": 4.33, "TASK": 3.05, "r²SCAN": 2.7}, "+1/0, which are never the lowest together in HSE06": {"HSE06": 3.32, "HISS": 4.12, "TASK": 2.77, "r²SCAN": 2.52}}, "passivated": "No deep level was found."}, "agreement_of_the_functionals": {"spread_of_the_binding_energy_at_mid-gap": "0.35 eV, or 4% of HSE06's binding energy", "all_give_the_reaction_with_the_elements_one_sign": true, "all_give_one_effect_on_the_gap": true}, "bare_at_mid-gap_in_HSE06": [{"charge": "+2", "net_spin_moment_mu_B": 0, "atoms": [{"atom": "Al161", "bonds_angstrom": {"O221": 1.735, "O125": 1.75, "O256": 1.785, "O136": 2.0}, "bond_angles_degrees": [87.0, 95.9, 105.4, 110.5, 127.8, 131.5], "iao_charge": 1.33, "iao_charge_in_the_clean_stack": 1.34}, {"atom": "Al153", "bonds_angstrom": {"O255": 1.762, "O201": 1.804, "O121": 1.816, "O211": 1.877}, "bond_angles_degrees": [93.5, 102.1, 102.7, 108.8, 111.3, 136.4], "iao_charge": 1.34, "iao_charge_in_the_clean_stack": 1.34}, {"atom": "Al181", "bonds_angstrom": {"O210": 1.821, "O240": 1.826, "O250": 1.839, "O211": 1.86}, "bond_angles_degrees": [85.6, 89.3, 100.3, 104.8, 125.4, 139.7], "iao_charge": 1.35, "iao_charge_in_the_clean_stack": 1.28}, {"atom": "Al152", "bonds_angstrom": {"O255": 1.813, "O261": 1.813, "O266": 1.827, "O217": 1.906, "O233": 2.037}, "iao_charge": 1.31, "iao_charge_in_the_clean_stack": 1.26}, {"atom": "O211", "bonds_angstrom": {"Al181": 1.86, "Al153": 1.877, "Al162": 2.033}, "bond_angles_degrees": [108.6, 120.3, 131.0], "iao_charge": -0.86, "iao_charge_in_the_clean_stack": -0.87}], "distances_across_the_defect_angstrom": {"Al153–Al181": 3.4, "Al161–Al153": 3.91, "Al161–Al181": 4.2}, "new_bonds_angstrom": {"O136–Al161": 2.0, "Al153–O211": 1.88}, "broken_bonds_angstrom": {"Al152–O211": 2.93}, "largest_move_of_a_host_atom_angstrom": {"within 5 Å": 1.31, "beyond": 0.15}, "included_correction_for_periodic_images_eV": 0.32}], "passivated_in_HSE06": [{"charge": "+2", "net_spin_moment_mu_B": 0, "atoms": [{"atom": "H271", "bonds_angstrom": {"O248": 0.971}, "iao_charge": 0.38}, {"atom": "F272", "bonds_angstrom": {"Al161": 1.833, "Al153": 1.845}, "bond_angles_degrees": [129.8], "iao_charge": -0.46}, {"atom": "Al161", "bonds_angstrom": {"O221": 1.748, "O256": 1.762, "O125": 1.767, "F272": 1.833}, "bond_angles_degrees": [96.0, 98.0, 108.8, 112.5, 116.8, 123.6], "iao_charge": 1.39, "iao_charge_in_the_clean_stack": 1.34}, {"atom": "Al153", "bonds_angstrom": {"O121": 1.753, "O201": 1.766, "O255": 1.774, "F272": 1.845}, "bond_angles_degrees": [99.9, 100.7, 106.0, 109.7, 117.1, 123.7], "iao_charge": 1.4, "iao_charge_in_the_clean_stack": 1.34}, {"atom": "Al181", "bonds_angstrom": {"O210": 1.796, "O211": 1.873, "O250": 1.877, "O240": 1.913, "O233": 2.098}, "iao_charge": 1.32, "iao_charge_in_the_clean_stack": 1.28}], "distances_across_the_defect_angstrom": {"Al161–Al153": 3.33, "Al161–Al181": 3.71, "Al153–Al181": 3.76}, "new_bonds_angstrom": {"Al153–F272": 1.85, "Al161–F272": 1.83, "O248–H271": 0.97}, "largest_move_of_a_host_atom_angstrom": {"within 5 Å": 0.3, "beyond": 0.11}, "included_correction_for_periodic_images_eV": 0.32, "near_atoms_angstrom": {"Al181": [0.98, -0.07, -0.04], "O211": [-0.8, -0.28, 0.51], "O233": [0.33, -1.69, -1.21], "F272": [-0.49, 1.45, -1.49], "O250": [1.65, 1.48, 0.78], "O210": [1.92, -1.36, 0.78], "O240": [2.5, 0.21, -1.16], "Al153": [-2.14, 0.78, -1.97], "O255": [-2.54, -0.86, -1.41], "O261": [-0.46, -3.03, 0.84], "Al175": [-1.32, -2.27, 2.32], "O144": [0.83, -0.01, -3.47], "Al161": [0.3, 3.05, -1.93], "O248": [0.24, -2.02, 3.31], "O201": [-3.21, 1.95, -1.19], "H271": [0.81, -2.65, 2.84], "O256": [1.91, 3.34, -1.3], "Al186": [2.99, -2.27, 1.85], "O121": [-1.93, 0.65, -3.71], "O221": [-0.83, 4.1, -1.1], "O125": [0.29, 2.79, -3.68], "O269": [2.55, -3.8, 1.04], "Al174": [1.71, -1.36, 4.55], "O220": [2.82, -2.49, 3.52], "O212": [-1.68, -3.7, 3.32], "O234": [1.08, -4.62, 3.48], "Al173": [-0.21, -3.77, 4.55], "O237": [1.36, -3.0, 5.45]}}], "hydrogen's_vibrations_in_r²SCAN": {"charge": "+2", "stretches_with_only_that_bond's_atoms_moving_per_cm": [{"bond": "O248–H271", "length_angstrom": 0.974, "with_H": {"harmonic": 3586, "anharmonic_fundamental": 3393}, "with_D": {"harmonic": 2610, "anharmonic_fundamental": 2508}}]}, "higher_forms_with_the_passivant": {"charge +2": {"HSE06": [{"eV_higher": 0.08, "net_spin_moment_mu_B": 0, "new_bonds_angstrom": {"Al153–F272": 1.84, "Al161–F272": 1.83, "O248–H271": 0.97}, "broken_bonds_angstrom": {"Al173–O248": 2.63}}], "r²SCAN": [{"eV_higher": 0.07, "net_spin_moment_mu_B": 0, "new_bonds_angstrom": {"Al153–F272": 1.85, "Al161–F272": 1.83, "O248–H271": 0.98}, "broken_bonds_angstrom": {"Al173–O248": 2.63}}, {"eV_higher": 0.2, "net_spin_moment_mu_B": 0, "new_bonds_angstrom": {"O132–Al153": 1.98, "Al161–F272": 1.76, "Al181–F272": 1.92, "O248–H271": 0.98}}, {"eV_higher": 0.25, "net_spin_moment_mu_B": 0, "new_bonds_angstrom": {"O132–Al153": 1.98, "Al161–F272": 1.76, "Al181–F272": 1.92, "O248–H271": 0.98}, "broken_bonds_angstrom": {"Al173–O248": 2.7}}, {"eV_higher": 0.66, "net_spin_moment_mu_B": 0, "new_bonds_angstrom": {"Al153–F272": 1.85, "Al161–F272": 1.83, "O230–H271": 1.0}}, {"eV_higher": 0.75, "net_spin_moment_mu_B": 0, "new_bonds_angstrom": {"O132–Al153": 1.96, "Al161–F272": 1.75, "Al181–F272": 1.92, "O230–H271": 1.0}}, {"eV_higher": 1.3, "net_spin_moment_mu_B": 0, "new_bonds_angstrom": {"O132–Al153": 1.96, "Al161–F272": 1.76, "Al181–F272": 1.87, "O211–H271": 0.97}, "broken_bonds_angstrom": {"Al152–O211": 2.3}}, {"eV_higher": 1.35, "net_spin_moment_mu_B": 0, "new_bonds_angstrom": {"Al153–F272": 1.88, "Al161–F272": 1.87, "O211–H271": 0.98}, "broken_bonds_angstrom": {"Al152–O211": 2.4}}]}}, "charges_tried_and_not_held_with_the_passivant": {"r²SCAN": {"0": "an electron lay in the stack's own empty states, wholly or in part"}}, "run_times": ["r²SCAN relaxation in our DFT code, 14 runs (269 to 270 atoms): 55 to 295 s each on 16 vCPUs (AMD EPYC, Intel Xeon, Intel Xeon 6975P-C).", "search of the defect's forms with the learned potential PET-MAD, 4 runs (269 to 271 atoms): 218 to 511 s each on 16 vCPUs (AMD EPYC, Intel Xeon).", "r²SCAN single point with a search for lower states in our DFT code, 4 runs (269 to 270 atoms): 108 to 523 s each on 16 vCPUs (AMD EPYC, Intel Xeon).", "r²SCAN rough single points on the proposed forms in our DFT code, 12 runs (269 to 271 atoms): 86 to 291 s each on 16 vCPUs (AMD EPYC, AMD EPYC 9755, Intel Xeon 6975P-C, Intel Xeon Platinum 8259CL, Intel Xeon Platinum 8375C).", "relaxations with a learned potential, and not DFT, 8 runs (269 to 271 atoms): 10 to 22 s each on one shared H100.", "HSE06 relaxation in our DFT code, 4 runs (269 to 270 atoms): 278 to 616 s each on 16 vCPUs (AMD EPYC, Intel Xeon, Intel Xeon 6975P-C).", "HSE06 single point with a search for lower states in our DFT code, 4 runs (269 to 270 atoms): 558 to 1,312 s each on 32 vCPUs (AMD EPYC, Intel Xeon).", "HISS single point with a search for lower states in our DFT code, 4 runs (269 to 270 atoms): 734 to 2,542 s each on 32 vCPUs (AMD EPYC, AMD EPYC 9755, Intel Xeon).", "TASK single point with a search for lower states in our DFT code, 4 runs (269 to 270 atoms): 107 to 372 s each on 16 vCPUs (AMD EPYC, AMD EPYC 9755).", "r²SCAN relaxation in our DFT code, 15 runs (271 atoms): 10 to 21 s each on one H100.", "r²SCAN single point with a search for lower states in our DFT code, 2 runs (271 atoms): 16 to 19 s each on one H100.", "HSE06 relaxation in our DFT code, 2 runs (271 atoms): 18 to 21 s each on one H100.", "HSE06 single point with a search for lower states in our DFT code (271 atoms): 38 s on one H100.", "HISS single point with a search for lower states in our DFT code (271 atoms): 55 s on one H100.", "r²SCAN displacements of hydrogen in our DFT code (271 atoms): 395 s on 16 vCPUs (AMD EPYC 9755)."]}